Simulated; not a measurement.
{"formula": "SrCaMg30O32", "space_group": "P4/mmm", "property": "relaxed structure and formation energy", "method": {"name": "r²SCAN", "program": "dft", "known_error": "On oxides and halides in our tests, it missed measured formation enthalpies by 0.07 eV per atom and volumes by 1% on average. Its competing phases and elements may have used any of our builds. Put on one zero, their energies agreed within 0.13 meV per atom in nine of ten, but about one magnetic run in fifty ended in another state."}, "notes": ["A learned potential took the relaxation's first steps, and DFT finished it. No distortion of lower symmetry was looked for, except any that an order of spins or orbitals brings, so the crystal may be unstable against one.", "The hull is built from a list of measured and predicted phases of these elements, in the same method. Most of those were relaxed by a learned potential and then loosely by DFT, which in a few left the potential's cell as it was.", "A label such as Mg1 counts that element's sites, in the structure's order.", "The formation energy is relative to fcc Sr (ferromagnetic in r²SCAN, unlike the real metal; the moments lower that metal by about 8 meV per Sr atom), fcc Ca, hcp Mg and O₂ molecules.", "The relaxed crystal is itself among the listed phases, one from the Materials Project.", "The gap in r²SCAN is typically 20 to 30% too narrow, by our tests."], "caution": "Some of these results are doubtful; see the notes after them.", "structure": {"cell": {"a": 8.54, "c": 8.536}, "sites": [["Sr", "1a", 0, 0, 0], ["Ca", "1c", 0.5, 0.5, 0], ["Mg", "1b", 0, 0, 0.5], ["Mg", "1d", 0.5, 0.5, 0.5], ["Mg", "2e", 0, 0.5, 0.5], ["Mg", "2f", 0, 0.5, 0], ["Mg", "4j", 0.2521, 0.2521, 0], ["Mg", "4k", 0.2502, 0.2502, 0.5], ["Mg", "8s", 0.2549, 0, 0.2555], ["Mg", "8t", 0.2473, 0.5, 0.2536], ["O", "2g", 0, 0, 0.2705], ["O", "2h", 0.5, 0.5, 0.2628], ["O", "4i", 0, 0.5, 0.256], ["O", "4l", 0.269, 0, 0], ["O", "4m", 0.2532, 0, 0.5], ["O", "4n", 0.2403, 0.5, 0], ["O", "4o", 0.2489, 0.5, 0.5], ["O", "8r", 0.2499, 0.2499, 0.25]], "relaxed_in": "r²SCAN", "before_relaxation": {"source": "a calculated one from the Materials Project", "space_group": "P4/mmm", "cell": {"a": 8.644, "c": 8.635}, "sites": [["Sr", "1a", 0, 0, 0], ["Ca", "1c", 0.5, 0.5, 0], ["Mg", "1b", 0, 0, 0.5], ["Mg", "1d", 0.5, 0.5, 0.5], ["Mg", "2e", 0, 0.5, 0.5], ["Mg", "2f", 0, 0.5, 0], ["Mg", "4j", 0.252, 0.252, 0], ["Mg", "4k", 0.2502, 0.2502, 0.5], ["Mg", "8s", 0.2549, 0, 0.2553], ["Mg", "8t", 0.2473, 0.5, 0.2534], ["O", "2g", 0, 0, 0.2703], ["O", "2h", 0.5, 0.5, 0.2626], ["O", "4i", 0, 0.5, 0.2559], ["O", "4l", 0.2688, 0, 0], ["O", "4m", 0.2533, 0, 0.5], ["O", "4n", 0.2406, 0.5, 0], ["O", "4o", 0.2487, 0.5, 0.5], ["O", "8r", 0.2499, 0.2499, 0.2498]]}}, "values": {"formation_energy_eV_per_atom": -2.922, "energy_above_hull_meV_per_atom": 58, "cohesive_energy_eV_per_atom": 5.21, "band_gap_eV": 5.33, "density_g_per_cm3": 3.65, "volume_Å3_per_atom": 9.73, "magnetic_order": "none", "dimensions_of_bonding": 3, "is_polar": false, "nearest_neighbours_Å": {"Mg–O": 1.96, "Ca–O": 2.22, "Sr–O": 2.3}, "neighbours": {"Sr": "6 O (4 at 2.30 and 2 at 2.31 Å) [SrO₆ octahedron]", "Ca": "6 O (4 at 2.22 and 2 at 2.24 Å) [CaO₆ octahedron]", "Mg1, Mg2 and Mg3": "6 O at 1.96 to 2.16 Å [MgO₆ octahedron, uneven bonds]", "Mg4": "6 O (2 at 1.97, 2 at 2.05 and 2 at 2.19 Å) [MgO₆ octahedron, uneven bonds]", "Mg5, Mg6, Mg7 and Mg8": "6 O at 2.09 to 2.18 Å [MgO₆ octahedron, angles 83 to 98°]", "O1 and O4": "5 Mg at 1.96 to 2.18 Å and 1 Sr at 2.30 to 2.31 Å", "O2 and O6": "5 Mg at 2.02 to 2.17 Å and 1 Ca at 2.22 to 2.24 Å", "O3, O5, O7 and O8": "6 Mg at 2.08 to 2.19 Å"}, "shortest_distances_of_other_pairs_Å": {"Mg–Mg": 2.96, "Ca–Mg": 2.99, "Sr–Mg": 3.04}, "lowest_mixture_of_other_formulas": [{"formula": "MgO", "space_group": "Fm-3m", "share_of_atoms": 0.938, "formation_energy_eV_per_atom": -2.973, "structure_is_from": "the Materials Project"}, {"formula": "CaO", "space_group": "Fm-3m", "share_of_atoms": 0.031, "formation_energy_eV_per_atom": -3.219, "structure_is_from": "the Materials Project"}, {"formula": "SrO", "space_group": "Fm-3m", "share_of_atoms": 0.031, "formation_energy_eV_per_atom": -2.976, "structure_is_from": "the Materials Project"}], "energy_above_that_mixture_meV_per_atom": 58}, "notes_on_the_results": {"notes": ["Through its 6 O, Sr shares edges with 12 Mg, and corners with 6 Mg. Through its 6 O, Ca shares edges with 12 Mg, and corners with 6 Mg. Through its 6 O, each Mg shares edges with 0 to 1 Sr, 0 to 1 Ca and 10 to 12 Mg, and corners with 0 to 2 Sr, 0 to 2 Ca and 2 to 6 Mg (Mg–O–Mg 172 to 180°).", "Learned potentials relaxed some other structures of this formula and put them higher, and DFT didn't calculate them, so one may still be lower.", "No moments survive from a start with parallel spins.", "Whether the band gap is direct is left open, since the calculated cell is nearly 32 copies of a smaller one, whose bands it folds together."]}, "run_times": {"relaxation_and_ground_state": ["The learned potential PET-MAD, first guess at the structure, which DFT may not use (64 atoms): 19 s on 4 vCPUs (AMD EPYC).", "r²SCAN single point, 2 runs (64 atoms): 45 s (3×3×3 k-mesh, spin-polarised) and 46 s (54 k-points) on 4 vCPUs.", "r²SCAN relaxation (64 atoms, 3×3×3 k-mesh, 4 steps): 40 s on 4 vCPUs (AMD EPYC).", "r²SCAN single point with band energies, 2 runs (64 atoms, 3×3×3 k-mesh): 30 s (bands at 5 k-points) and 94 s (bands at 52 k-points) on 4 vCPUs (Intel Xeon).", "Together these used 18 vCPU-minutes."]}}